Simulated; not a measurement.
{"formula": "GdBO3", "space_group": "C2/c", "property": "relaxed structure and formation energy", "method": {"name": "r²SCAN", "program": "dft", "known_error": "On oxides and halides in our tests, it missed measured formation enthalpies by 0.07 eV per atom and volumes by 1% on average. Its competing phases and elements may have used any of our builds. Put on one zero, their energies agreed within 0.13 meV per atom in nine of ten, but about one magnetic run in fifty ended in another state."}, "notes": ["A learned potential took the relaxation's first steps, and DFT finished it. No distortion of lower symmetry was looked for, except any that an order of spins or orbitals brings, so the crystal may be unstable against one.", "The hull is built from a list of measured and predicted phases of these elements, in the same method. Most of those were relaxed by a learned potential and then loosely by DFT, which in a few left the potential's cell as it was.", "A label such as Gd1 counts that element's sites, in the structure's order.", "The gap in r²SCAN is typically 20 to 30% too narrow, by our tests.", "r²SCAN can choose the wrong magnetic order, or give one to a crystal that really has none."], "caution": "Some of these results are doubtful; see the notes after them.", "values": {"formation_energy_eV_per_atom": -3.31, "energy_above_hull_meV_per_atom": 0, "cohesive_energy_eV_per_atom": 7.06, "band_gap_eV": 4.89, "gap_is_direct": false, "least_direct_gap_eV": 4.9, "density_g_per_cm3": 6.34, "volume_Å3_per_atom": 11.32, "magnetic_order": "antiferromagnetic", "kind_of_order_is_decided_in_this_method": false, "net_moment_μB_per_formula_unit": 0.0, "dimensions_of_bonding": 3, "is_polar": false, "nearest_neighbours_Å": {"B–O": 1.44, "Gd–O": 2.29}, "neighbours": {"Gd1 and Gd2": "8 O at 2.29 to 2.50 Å", "B1 and B2": "4 O at 1.44 to 1.51 Å", "O1 and O3": "2 B at 1.50 to 1.51 Å (131° apart) and 2 Gd at 2.37 to 2.39 Å", "O2, O4 and O5": "1 B at 1.44 to 1.45 Å and 3 Gd at 2.29 to 2.50 Å"}, "shortest_distances_of_other_pairs_Å": {"Gd–Gd": 3.77}, "lowest_mixture_of_other_formulas": [{"formula": "Gd2B4O9", "space_group": "P-1", "share_of_atoms": 0.75, "formation_energy_eV_per_atom": -3.071, "structure_is_from": "the Materials Project"}, {"formula": "Gd2O3", "space_group": "Ia-3", "share_of_atoms": 0.25, "formation_energy_eV_per_atom": -3.722, "structure_is_from": "the Materials Project"}], "energy_above_that_mixture_meV_per_atom": -76}, "measured": ["Measured: saturation moment per atom 1.32 μB (powder, 2 K, magnetisation saturated in 9 T).", "Measured: volume 11.34 Å³/atom (293 K, diffraction)."], "structure": {"cell": {"a": 11.48, "b": 6.638, "c": 9.675, "beta": 112.89}, "sites": [["Gd", "4c", 0.25, 0.25, 0], ["Gd", "8f", 0.0858, 0.2433, 0.4993], ["B", "4e", 0, 0.8208, 0.25], ["B", "8f", 0.1185, 0.4637, 0.247], ["O", "4e", 0, 0.3692, 0.25], ["O", "8f", 0.0475, 0.0691, 0.8898], ["O", "8f", 0.1062, 0.3105, 0.7479], ["O", "8f", 0.1257, 0.409, 0.1058], ["O", "8f", 0.2205, 0.409, 0.3868]], "relaxed_in": "r²SCAN", "before_relaxation": {"source": "a calculated one from the Materials Project", "space_group": "C2/c", "cell": {"a": 11.479, "b": 6.64, "c": 9.682, "beta": 112.88}, "sites": [["Gd", "4c", 0.25, 0.25, 0], ["Gd", "8f", 0.0858, 0.2431, 0.4993], ["B", "4e", 0, 0.8213, 0.25], ["B", "8f", 0.1187, 0.4638, 0.2469], ["O", "4e", 0, 0.3694, 0.25], ["O", "8f", 0.0475, 0.0687, 0.8899], ["O", "8f", 0.1063, 0.3102, 0.748], ["O", "8f", 0.1258, 0.4092, 0.1055], ["O", "8f", 0.2207, 0.4092, 0.3869]]}}, "notes_on_the_results": {"notes": ["Through its 8 O, each Gd shares edges with 6 Gd and 4 B, and corners with 2 Gd and 2 B. Through its 4 O, each B shares edges with 4 Gd, and corners with 2 Gd and 2 B (B–O–B 131°).", "The formation energy is relative to ferromagnetic hcp Gd, α-rhombohedral B and O₂ molecules.", "Another structure of this formula, one built by analogy with a form of YBO₃, in space group Cmcm, lies 1 meV per atom above the crystal, which counts as a tie, and has nearly the same volume.", "The relaxed crystal is itself among the listed phases, one from the Materials Project, and the Materials Project or the COD lists a sample in its space group.", "The magnetic order is undecided, since the lowest states are too close to rank with confidence.", "The gap depends on the order: in r²SCAN and on the same k-points, another state, with a net moment of 2.3 μB per formula unit, has a gap that is 0.08 eV narrower.", "The band gap is indirect, from a point near k = (0.08, 0.19, 0.3) to the zone-boundary point k = (0.5, 0.5, 0). The least direct gap lies at a point near k = (0.12, 0.23, 0.32). Here k is in the reciprocal axes of the conventional cell."]}, "run_times": {"relaxation_and_ground_state": ["The learned potential PET-OMat, first guess at the structure, which DFT may not use (30 atoms): 10 s on 4 vCPUs (AMD EPYC).", "r²SCAN single point, 27 runs (spin-polarised): from 10 s (30 atoms, 30 k-points, light settings) to 78 s (30 atoms, 144 k-points) on 16 vCPUs (AMD EPYC), summing to 10 min.", "r²SCAN relaxation (30 atoms, 30 k-points, spin-polarised, 5 steps): 18 s on 16 vCPUs (AMD EPYC).", "r²SCAN single point with band energies, 3 runs (30 atoms, 144 k-points, spin-polarised): from 1.8 min (bands at 60 k-points) to 3.0 min (bands at 134 k-points) on 16 vCPUs (AMD EPYC), summing to 6.9 min.", "Together these used 4.7 vCPU-hours."]}}